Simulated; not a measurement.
{"formula": "Ca2CuO3", "space_group": "Immm", "property": "the elastic constants, and the bulk, shear and Young's moduli", "method": {"name": "small strains, starting from the crystal as relaxed in r²SCAN+rVV10", "program": "our DFT code", "run_in": "r²SCAN+rVV10", "as_run": ["Our DFT code strained the relaxed crystal, in r²SCAN+rVV10."], "by_quantity": ["bulk modulus: r²SCAN+rVV10, Hill's mean"], "in_general": "The cell is strained slightly along each independent direction, its atoms are relaxed, and the elastic constants are read from the stresses, in the ground state's own method and magnetic order. The moduli are Hill's means for a dense polycrystal at 0 K. They say how a perfect crystal gives at first, and nothing of when it yields or breaks. Our DFT code, VASP or ABINIT gives the forces and stresses, and our own scripts fit the constants to them. Outside our DFT code they also relax the atoms, and they correct VASP's stress for its cutoff."}, "notes": ["Our DFT code strained the relaxed crystal, in r²SCAN+rVV10."], "structure": {"cell": {"a": 3.228, "b": 3.764, "c": 12.114}, "sites": [["Ca", "4i", 0, 0, 0.3504], ["Cu", "2a", 0, 0, 0], ["O", "2d", 0.5, 0, 0.5], ["O", "4i", 0, 0, 0.1605]], "relaxed_in": "r²SCAN+rVV10", "starting_structure": "a measured one from the Crystallography Open Database"}, "values": {"bulk_modulus_in_GPa": 129, "shear_modulus_in_GPa": 74, "Young's_modulus_in_GPa": 186}, "notes_on_the_results": {"notes": ["Elastic constants in GPa (atoms relaxed under strains of about 1%, x along a and y in the plane of a and b, averaged over magnetic domains): C₁₁ = 197, C₁₂ = 41.7, C₁₃ = 50.7, C₂₂ = 292, C₂₃ = 124, C₃₃ = 286, C₄₄ = 114, C₅₅ = 49.4, C₆₆ = 46.3.", "A polycrystal, by Hill's mean: bulk modulus 129 GPa, shear modulus 73.7 GPa, Young's modulus 186 GPa, Poisson's ratio 0.26."]}, "run_times": {"this_calculation": ["Our DFT code, r²SCAN+rVV10 relaxation in a fixed cell for the elastic constants, 9 runs (12 atoms, 135 k-points, spin-polarised): from 7 s (1 step) to 13 s (4 steps) on 16 vCPUs (AMD EPYC), summing to 87 s."]}}